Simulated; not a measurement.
{"formula": "Rh2S3", "space_group": "Pbcn", "property": "relaxed structure and ground state", "method": {"name": "r²SCAN-L", "program": "VASP 6.6.1", "in_general": "The crystal is relaxed with density functional theory in VASP, a plane-wave PAW code, using r²SCAN-L, a meta-GGA functional that takes the density's Laplacian in place of the orbitals' kinetic energy, with spin. DFT starts from a learned potential's guess (PET-MAD or PET-OMat) where that lies near the starting structure, and from the starting structure too where the guess goes far. A few collinear magnetic orders are tried wherever a moment survives, and the relaxation keeps the starting symmetry unless such an order lowers it. All this is at 0 K, for perfectly ordered crystals, without zero-point energy, spin–orbit coupling, a Hubbard U or long-range dispersion forces. VASP gives the energies, forces and stresses, and our own optimiser moves the atoms and the cell, with the stress corrected for the finite cutoff. With moments it converges badly in VASP at these settings. In our tests on 16 small magnets a tenth of its runs failed, and only four crystals had a result after four or more hours on 16 CPUs. Four elements that it doesn't take here converged in it to energies that seem too low by over 0.1 eV per atom, and a compound could do the same.", "caveats": ["In our tests this functional took one or more elements, which it isn't run on, to energies that seem too low by over 0.1 eV per atom. A compound could do the same."]}, "values": {"volume_Å3_per_atom": 16.01, "density_g_per_cm3": 6.26, "formation_energy_eV_per_atom": -0.588, "band_gap_eV": 0.38, "least_direct_gap_eV": 0.38, "magnetic_order": "none"}, "structure": {"cell": {"a": 8.559, "b": 6.039, "c": 6.194}, "sites": [["Rh", "8d", 0.1063, 0.2486, 0.0332], ["S", "4c", 0, 0.5484, 0.25], ["S", "8d", 0.1516, 0.1091, 0.3938]], "relaxed_in": "r²SCAN-L", "starting_structure": "a measured one from the Crystallography Open Database", "before_relaxation": {"space_group": "Pbcn", "cell": {"a": 8.462, "b": 5.985, "c": 6.138}, "sites": [["Rh", "8d", 0.1065, 0.2483, 0.0338], ["S", "4c", 0, 0.5475, 0.25], ["S", "8d", 0.1518, 0.1094, 0.393]]}}, "measured": ["Measured at an unlisted temperature: a = 8.462 Å, b = 5.985 Å and c = 6.138 Å (Parthé et al., Acta Crystallographica, 1967; COD 9007492). The relaxed volume is 3.0% larger. In the measured cell, the relaxed fractional coordinates put every atom within 0.01 Å of its measured place."], "notes_on_the_results": {"notes": ["Relaxed Rh₂S₃: space group Pbcn, 20 atoms in the primitive cell, 16.01 Å³ per atom, 6.26 g/cm³", "Neighbours: Rh has 6 S at 2.33 to 2.43 Å [RhS₆ octahedron, angles 79 to 109°]. S1 has 4 Rh (2 at 2.33 and 2 at 2.43 Å). S2 has 4 Rh at 2.36 to 2.42 Å. The shortest Rh–Rh distance is 3.24 Å.", "Formation energy: −0.588 eV per atom, from fcc Rh (space group Fm-3m) and orthorhombic S₈ (space group Fddd).", "Magnetism: no moments survive from a start with parallel spins.", "Band gap (r²SCAN-L): 0.38 eV, direct, at Γ."]}, "run_times": {"this_calculation": ["VASP, r²SCAN-L single point (20 atoms, 3×3×3 k-mesh, spin-polarised, light settings): 6.6 min on 4 vCPUs (AMD EPYC).", "VASP, r²SCAN-L single point, 2 runs (20 atoms): 4.1 min (64 k-points) and 4.8 min (72 k-points) on 16 vCPUs (AMD EPYC).", "The learned potential PET-OMat, finite-difference Hessian to precondition DFT's relaxation (20 atoms): 10 s on 4 vCPUs (Intel Xeon).", "VASP, r²SCAN-L relaxation (20 atoms, 36 k-points, 4 steps): 7.2 min on 16 vCPUs (AMD EPYC).", "VASP, r²SCAN-L single point with band energies (20 atoms, 72 k-points, bands at 106 k-points): 10 min on 16 vCPUs (AMD EPYC).", "Together these used 7.5 vCPU-hours."]}}